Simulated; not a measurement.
{"formula": "FrHPO3F", "space_group": "P-1", "property": "refractive index and optical absorption", "method": {"name": "r²SCAN by independent particles, moved to HSE06's gap, without excitons, local fields, phonons or spin–orbit coupling", "program": "dft", "known_error": "In our tests on 54 crystals with direct gaps over 1.2 eV, it missed the refractive index measured below the gap by 3% on average, while Abbe numbers were about a quarter too high, and absorption near the edge was often only half the measured."}, "notes": ["The onsets share the error of HSE06's gap. In our tests on 19 crystals other than halides to which it gave over 6 eV, HSE06 missed the measured gap, mostly an edge of absorption, by 0.65 eV on average, and was usually too narrow.", "The remaining notes are on the crystal's structure and ground state.", "Nearly all the compounds of Fr from which the hull is built are copies of like elements' compounds, so a missing competing phase is likelier than usual.", "The gap in r²SCAN is typically 20 to 30% too narrow, by our tests."], "values": {"refractive_index_at_long_wavelengths": 1.53, "electronic_permittivity": 2.35, "refractive_index_at_589_nm": 1.54, "refractive_index_at_589_nm_by_polarisation": {"at 47° from a": 1.51, "at 8° from b": 1.54, "at 36° from c": 1.58}, "birefringence_at_long_wavelengths": 0.073, "birefringence_at_589_nm": 0.075, "abbe_number": 80, "onset_of_direct_absorption_at_1_per_μm_eV": 7.53, "onset_above_band_gap_eV": 0.81, "onset_of_direct_absorption_at_10_per_μm_eV": 8.98, "direct_absorption_at_589_nm_per_μm": 0, "efficiency_of_an_ideal_solar_cell_0.5_μm_thick_by_direct_absorption_percent": 0.0}, "structure": {"cell": {"a": 5.556, "b": 6.003, "c": 7.914, "alpha": 110.44, "beta": 101.52, "gamma": 91.11}, "sites": [["Fr", "2i", 0.0956, 0.3619, 0.2309], ["H", "2i", 0.4634, 0.8152, 0.5334], ["P", "2i", 0.3435, 0.1312, 0.7307], ["O", "2i", 0.1278, 0.1696, 0.8177], ["O", "2i", 0.3608, 0.8565, 0.6322], ["O", "2i", 0.3842, 0.2698, 0.6114], ["F", "2i", 0.4164, 0.7973, 0.1055]], "relaxed_in": "r²SCAN", "starting_structure": "a guess, made by putting other elements into another crystal's structure, with its cell estimated from like compounds, by learned potentials and a fit to DFT's volumes"}, "ground_state": {"method": "r²SCAN", "program": "dft", "energy_above_hull_meV_per_atom": 0, "magnetic_order": "none"}, "notes_on_the_results": {"notes": ["Every transition is moved up by 1.02 eV, which makes the least direct gap 6.72 eV, as in HSE06. That is also its band gap.", "The transition across r²SCAN's least direct gap, at Γ, is forbidden or nearly so: its Kane energy 2|p|²/m is under 0.01 eV. The first transition at that point whose mean Kane energy is 1 eV or more lies 1.44 eV higher.", "Direct absorption that is under 1 per μm, but can still matter in a thick piece, begins at the least direct gap of 6.72 eV.", "Some polarisation reaches 1 per μm at 7.27 eV, and at 8.16 eV all of them do, a spread of 0.89 eV. The first polarisation lies at 23° from c and the last at 29° from a, 90° apart."]}, "run_times": {"this_property": ["HSE06 single point with band energies (14 atoms, 30 k-points, bands at 6 k-points): 21 s on 16 vCPUs (Intel Xeon).", "r²SCAN single point with independent-particle optics, 2 runs (14 atoms, 96 k-points): 13 s (1 k-point for the optics, 33 empty bands) and 2.0 min (53 empty bands, k·p interpolation between the k-points) on 16 vCPUs (Intel Xeon).", "Together these used 42 vCPU-minutes."]}}